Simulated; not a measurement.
{"formula": "Ca2AlRhO5", "space_group": "Cmc2_1", "property": "band gap under pressure", "method": {"name": "r²SCAN, from cells of slightly less and more volume with the shape and atoms relaxed, at 0 K", "program": "dft", "known_error": "In our tests of r²SCAN on nine mostly stiff crystals without moments, the gap's dE/d ln V was on average 1.0 eV from the measured one and its dE/dP 7 meV per GPa, though a soft crystal's error per GPa can be many times that."}, "notes": ["The remaining notes are on the crystal's structure and ground state.", "In our tests on compounds of Rh, Ir, Pd, Pt or Au with oxygen or a halogen, the gap in r²SCAN was typically 30 to 50% narrower than HSE06's, which may itself be too wide."], "values": {"gap_slope_with_pressure_meV_per_GPa": 12.4, "gap_slope_with_log_volume_eV": -1.37, "least_direct_gap_slope_with_log_volume_eV": -1.6, "hydrostatic_bulk_modulus_GPa": 110}, "structure": {"cell": {"a": 3.201, "b": 12.64, "c": 10.121}, "sites": [["Ca", "4a", 0, 0.0968, 0], ["Ca", "4a", 0, 0.1476, 0.3717], ["Al", "4a", 0, 0.47, 0.2252], ["Rh", "4a", 0, 0.2164, 0.6502], ["O", "4a", 0, 0.0559, 0.6457], ["O", "4a", 0, 0.2743, 0.0187], ["O", "4a", 0, 0.3163, 0.2735], ["O", "4a", 0, 0.3845, 0.6722], ["O", "4a", 0, 0.4938, 0.8929]], "relaxed_in": "r²SCAN", "starting_structure": "a calculated one from the Alexandria database"}, "ground_state": {"method": "r²SCAN", "program": "dft", "energy_above_hull_meV_per_atom": 33, "band_gap_eV": 1.9, "magnetic_order": "none"}, "notes_on_the_results": {"notes": ["With 2% less and more volume (steps of 0.02 in ln V), and the shape and atoms relaxed, the pressure changes by +2.28 and −2.12 GPa, which is a bulk modulus of 110 GPa. Each 1% of volume changes a by 0.22%, b by 0.06% and c by 0.72%.", "The r²SCAN gap changes by +27 meV when squeezed and by −28 meV when stretched, so dE/d ln V is −1.37 eV and dE/dP is 12.4 meV per GPa.", "The least direct gap changes by +33 meV when squeezed and by −31 meV when stretched, so its dE/d ln V is −1.60 eV and its dE/dP is 14.5 meV per GPa."]}, "run_times": {"this_property": ["r²SCAN relaxation in a fixed cell, 6 runs (18 atoms, 180 k-points): from 18 s (3 steps) to 24 s (5 steps) on 16 vCPUs (AMD EPYC), summing to 2.1 min.", "r²SCAN single point with band energies, 2 runs (18 atoms, 81 k-points, bands at 57 k-points): 11 s each on 16 vCPUs (AMD EPYC).", "r²SCAN single point with band energies (18 atoms, 81 k-points, bands at 31 k-points): 13 s on 4 vCPUs (AMD EPYC).", "Together these used 40 vCPU-minutes."]}}